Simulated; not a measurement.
{"formula": "Ba2PrSbO6", "space_group": "Fm-3m", "property": "band gap", "method": {"name": "HSE06, without phonons or spin–orbit coupling, but for the values that name the coupling", "program": "our DFT code"}, "notes": ["Real 4f levels can lie within the gap, and absorb light below it.", "The remaining notes are on the crystal's structure and ground state.", "A real form can lie above another if it is made at high pressure or temperature. DFT can also misrank two forms, as r²SCAN puts rutile above anatase, and hcp Co above bcc.", "Pr is calculated as trivalent, with its 4f electrons held in the core, so their moment and levels are left out. Its PAW file is pslibrary's, regenerated with an added f projector that was set by agreement with VASP.", "Pr's filled 4f level can really lie above the anions' bands, and narrow the gap greatly. Pr₂O₃'s measured optical gap is 3.9 eV (quoted by Boust et al., arXiv:2110.00400), while in our test HSE06 gave 5.3 with Pr's 4f shell frozen.", "The ground state's values with spin–orbit coupling are our DFT code's without it, plus the changes that VASP finds in r²SCAN, since our DFT code can't add it with our PAW files that hold 4f electrons in the core."], "caution": "Some of these results are doubtful; see the notes after them.", "structure": {"cell": {"a": 8.639}, "sites": [["Ba", "8c", 0.25, 0.25, 0.25], ["Pr", "4a", 0, 0, 0], ["Sb", "4b", 0.5, 0.5, 0.5], ["O", "24e", 0.2699, 0, 0]], "relaxed_in": "r²SCAN", "starting_structure": "a calculated one from the Materials Project"}, "values": {"band_gap_eV": 5.69, "gap_type": "direct", "valence_top_at": "Γ", "conduction_bottom_at": "Γ", "least_direct_gap_eV": 5.69, "band_gap_with_spin_orbit_eV": 5.69, "least_direct_gap_with_spin_orbit_eV": 5.69}, "ground_state": {"method": "r²SCAN", "program": "our DFT code", "energy_above_hull_meV_per_atom": 8, "band_gap_eV": 4.8, "band_gap_with_spin_orbit_eV": 4.79, "magnetic_order_without_4f_moments": "none"}, "notes_on_the_results": {"notes": ["Spin–orbit coupling doesn't change the gap in VASP's r²SCAN on this structure, and so is taken not to change HSE06's. That is only an estimate. The least direct gap with it is estimated in the same way. The coupling can't be added in our DFT code, since our PAW files with 4f electrons in the core are only scalar-relativistic.", "The remaining notes are on the crystal's structure and ground state.", "The crystal lies 8 meV per atom above another structure of this formula, one from the Materials Project in space group R-3."], "on_the_method": {"known_error": "In our tests on crystals other than halides to which it gave 4 to 6 eV, HSE06 missed 14 measured band gaps by 0.4 eV on average, nearly always too narrow, and 28 edges of absorption by as much, either way."}}, "run_times": {"this_property": ["Our DFT code, HSE06 single point with band energies (10 atoms, 3×3×3 k-mesh, bands at 4 k-points): 31 s on 16 vCPUs (AMD EPYC)."]}}